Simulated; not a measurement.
{"property": "XPS core-level shifts at a defect", "host": "SiGe, ordered as zinc blende (the real alloy is random)", "formula": "SiGe", "space_group": "F-43m", "defect": "Ga on a site of Si next to Sb on a site of Si", "symbol": "Ga_Si–Sb_Si(0)", "charge": 0, "series": ["Core-level shifts of Sb in SiGe, ordered as zinc blende (the real alloy is random)", "Core-level shifts of Ga in SiGe, ordered as zinc blende (the real alloy is random)", "Core-level shifts of the host's atoms around a guest on a site of Si next to Sb on a site of Si in SiGe, ordered as zinc blende (the real alloy is random)"], "method": "Every value is calculated by DFT, and not measured, in the plane-wave PAW program VASP 6.6.1. The cell has 216 sites, on a lattice from r²SCAN in our DFT code, with one mean-value k-point, a cutoff of 410 eV, a finer grid for the density than usual and the PAW files Ga_d_GW, Ge_GW, Sb_d_GW and Si_GW. The Ge that gets a hole has Ge_d_GW instead, whose d shell is in the valence, both with the hole and without, but not in the relaxation or the table of atoms. The start is the lowest state of this charge in an earlier search of many sites, shapes and spins, in r²SCAN and HSE06. Its relaxation is in the meta-GGA r²SCAN, as a closed shell. That state's bonds, charges and core levels are used to choose at most three atoms, within 5.5 Å of the defect. On that structure, r²SCAN, the screened hybrid HSE06 and the GGA PBEsol give each one's binding energy as the difference of two total energies (ΔSCF), without and with a whole core hole. Its electron leaves the cell, the valence electrons relax, and the atoms and the other core electrons are held. The hole has no spin, and there is no spin–orbit coupling. Such an energy holds a constant of the PAW file, so only its shift is given, from a reference in the same supercell. Our own code aligns each cell with the perfect one by its far atoms' core levels, and takes out the potential of a charged defect's images, as Kumagai and Oba's point charges (Phys. Rev. B 89, 195205) in the crystal's calculated static permittivity. Bader charges are from critic2, with the smooth valence density summed in the whole density's basins, so they can differ from all-electron ones. The warm-ups start from neutral atoms' density, which in a charged cell draws a harmless warning from VASP's mixer (BRMIX).", "definitions": "A positive shift is to a higher binding energy. It's that between two peaks of one sample, with one Fermi level, in the limit of few defects. A defect that moves the Fermi level also moves all the peaks together, which isn't counted. A charged defect's own potential is counted, with no screening by free carriers or by a nearby defect of the other sign. The initial-state part is from the Kohn–Sham core level in the ground state, and the screening part is the rest, which is negative where the electrons screen the hole better than at the reference. The final state is the one that an SCF with a closed shell reached, and there are no satellites, widths or intensities. Few atoms lie beside a dilute defect, so a shift doesn't show that its peak could be seen. A small v is a vacancy.", "lab_check": "This method missed its lab check, whose mark was a mean miss of 25%. On 36 shifts of a host's atom with one or two known bonds changed, r²SCAN's mean miss was 0.63 eV, or 56% of the measured shifts' mean size (59% in HSE06 and 52% in PBEsol). Of the 34 that were measured at 0.3 eV or more, it gave 33 the right sign and 1 almost no shift, but it gave the smaller shift of Si–H in silicon the wrong sign. All are lines of O, C, Si, Ge or As, so no metal's line was checked, and none was measured at a lone defect in a bulk crystal. They are of the same bond at a surface, at an interface or in a film, where its strain, screening and charge differ. Our shift was too large in 13 of the 14 where our defect was charged (mostly O–H), and too small in 15 of the 22 where it was neutral. On 6 shifts between two forms of a guest, mostly in heavily doped or implanted samples, r²SCAN's mean miss was 2.55 eV (89%), with every sign right. Most of that miss is from two shifts in SiO₂ between forms of opposite charge, which it made about 2.5 times too large.", "known_error": "In our tests in r²SCAN, a cell about twice as large moved 35 shifts at 16 charged defects by a mean 0.02 eV (1.5% of their mean size) and at most 0.08, and 12 shifts at 6 neutral ones by a mean 0.04 eV (6%) and at most 0.15, at a deep defect in silicon. A cutoff of 600 eV with harder PAW files for the light elements moved 20 shifts by a mean 0.01 eV (0.7%). Like atoms' core levels in the perfect cells differ by up to 0.04 eV, and mostly by under 0.01, so a shift of under 0.1 eV means little. Searching 61 defects again, with three times the random moves, found a lower state at 7 of their 183 stable charges (4%).", "notes": ["With one k-point, atoms that should be alike beside a deep defect in silicon can differ in their places and shifts, and the most shifted of them is the one given. This host's narrow gap probably gives it the same error."], "lines": [{"line": "Sb 3d", "atom": "Sb1", "which": "the defect's own Sb", "neighbours_in_r²SCAN": "4 Ge at 2.61 to 2.62 Å", "against": "the line of Sb_Si(+1) in the same crystal", "shift_eV": {"r²SCAN": -0.3, "HSE06": -0.3, "PBEsol": -0.28}, "agreement_between_methods": "The three methods agree on the sign. They span 0.02 eV, or 7% of their mean size.", "parts_in_r²SCAN_eV": {"initial_state": -0.3, "screening": 0.0}, "alignment_and_images_included_in_r²SCAN_eV": -0.2, "reference_sites_in_r²SCAN": [{"neighbours": "4 Ge at 2.61 Å"}]}, {"line": "Ga 2p", "atom": "Ga2", "which": "the defect's own Ga", "neighbours_in_r²SCAN": "4 Ge at 2.41 to 2.42 Å", "against": "the line of Ga_Si(-1) in the same crystal", "shift_eV": {"r²SCAN": 0.3, "HSE06": 0.3, "PBEsol": 0.28}, "agreement_between_methods": "The three methods agree on the sign. They span 0.02 eV, or 7% of their mean size.", "parts_in_r²SCAN_eV": {"initial_state": 0.3, "screening": 0.0}, "alignment_and_images_included_in_r²SCAN_eV": 0.21, "reference_sites_in_r²SCAN": [{"neighbours": "4 Ge at 2.41 to 2.42 Å"}]}, {"line": "Ge 2p", "atom": "Ge3", "which": "the Ge whose bonds the defect changes most, or one of several such, which is on or near a site of its own, 2.4 Å from the nearest part of the defect", "neighbours_in_r²SCAN": "2 Si at 2.38 Å, 1 Ga at 2.41 Å and 1 Sb at 2.61 Å", "against": "the line of Ge in the perfect crystal", "shift_eV": {"r²SCAN": -0.09, "HSE06": -0.08, "PBEsol": -0.08}, "agreement_between_methods": "The three methods agree that it's within 0.1 eV of zero. They span 0.01 eV.", "parts_in_r²SCAN_eV": {"initial_state": -0.05, "screening": -0.04}, "alignment_and_images_included_in_r²SCAN_eV": 0.01, "reference_sites_in_r²SCAN": [{"neighbours": "4 Si at 2.40 Å", "Bader_charge_e": -0.35}]}], "structure_in_r²SCAN": {"shape": "One Sb lies on a 4-fold site of Si, with 4 Ge at 2.61 to 2.62 Å. One Ga lies on a 4-fold site of Si, with 4 Ge at 2.41 to 2.42 Å. Those two atoms are 3.97 Å apart.", "largest_force_eV_per_Å": 0.03, "triplet_above_the_closed_shell_at_this_structure_and_k_point_eV": 1.07, "nearest_and_most_shifted_atoms": {"columns": "atom, x, y and z (Å from the defect's middle), and initial-state shift (eV; Ga 2p, Ge 2p, Sb 3d and Si 2p) from its own site in the perfect crystal, or for one of the defect's own atoms from its reference. The initial-state shifts of Ge are rough here, with the d shell frozen, which has moved them by up to 0.6 eV, or more than their size", "rows": ["Sb1 -1.404 1.405 0.027 -0.30", "Ga2 1.404 -1.405 -0.026 +0.30", "Ge3 0.104 -0.103 1.529 -0.06", "Ge4 -0.038 -2.771 -1.395 -0.37", "Ge5 2.772 0.039 -1.395 -0.37", "Ge6 2.780 -2.778 1.407 -0.42", "Ge7 -2.924 2.925 1.501 +0.33", "Ge8 -2.906 -0.095 -1.505 +0.34", "Ge9 0.096 2.908 -1.505 +0.34", "Si10 4.149 -4.147 0.018 -0.13", "Si11 1.345 -4.141 -2.781 -0.10", "Si12 4.142 -1.344 -2.781 -0.10", "Si13 1.380 -4.142 2.780 -0.10", "Si14 4.143 -1.379 2.780 -0.10", "Si15 -1.418 -4.147 -0.017 -0.08", "Si16 4.149 1.419 -0.017 -0.08", "Si17 -1.425 4.217 -2.803 +0.11"]}, "references": {"Ga_Si(-1)": "One Ga lies on a 4-fold site of Si, with 4 Ge at 2.41 to 2.42 Å.", "Sb_Si(+1)": "One Sb lies on a 4-fold site of Si, with 4 Ge at 2.61 Å."}, "primitive_cell_Å": ["2.7734 -2.7734 0.0000", "-2.7734 0.0000 -2.7734", "2.7734 2.7734 0.0000"], "supercell_matrix": [[3, 6, 3], [3, 0, 3], [3, 0, -3]], "nearest_image_Å": 16.6}, "run_times": ["r²SCAN relaxation in VASP, with core levels and a triplet's single point, 3 runs (216 atoms): 931 to 1,542 s each on 16 vCPUs (AMD EPYC, Intel Xeon).", "r²SCAN relaxation of the perfect cell in VASP, with core levels (216 atoms): 697 s on 16 vCPUs (AMD EPYC).", "r²SCAN single point in VASP, and its Bader charges in critic2, 4 runs (216 atoms): 859 to 1,056 s each on 16 vCPUs (AMD EPYC).", "r²SCAN single points without a core hole and with each, in VASP, from a semilocal warm-up, 5 runs (216 atoms): 925 to 1,775 s each on 16 vCPUs (AMD EPYC, Intel Xeon).", "HSE06 single point without a core hole, in VASP, from a semilocal warm-up, 6 runs (216 atoms): 1,631 to 2,560 s each on 16 vCPUs (AMD EPYC, Intel Xeon).", "HSE06 single point with a core hole, in VASP, from a semilocal warm-up, 6 runs (216 atoms): 1,538 to 3,296 s each on 16 vCPUs (AMD EPYC, Intel Xeon).", "PBEsol single points without a core hole and with each, in VASP, from a semilocal warm-up, 5 runs (216 atoms): 280 to 1,019 s each on 16 vCPUs (AMD EPYC, Intel Xeon).", "PBEsol single point without a core hole, in VASP, from a semilocal warm-up (216 atoms): 227 s on 16 vCPUs (Intel Xeon)."]}